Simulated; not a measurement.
{"material": "amorphous SiO₂/largely crystalline HfO₂ with an oxide layer of 75% Tc and 25% B", "family": "dipole layers between amorphous silica and largely crystalline hafnia", "design": {"dopant": "B", "codopant": "Tc", "share": 75}, "added_cations_1e14_per_cm2": {"B": 1.81, "Tc": 5.44}, "method": "Learned potentials made this structure. NEP89 quenched the two films, and PET-MAD relaxed them, and then, with every mass set to 25 u, melted the middle of the stack at 5000 K, held it at 3200 K for 4.5 ps, cooled it to 1400 K in 9 ps and then to 100 K, and relaxed it. r²SCAN at 500 eV (PAW, Γ point, dipole correction) then relaxed it for up to 12 steps, towards 0.12 eV/Å. Atoms tagged 0 stayed where the potentials put them, and those tagged 2 moved as one body. The undoped stacks' and crystalline oxides' values were calculated beforehand in the DFT code, with the same PAW files. A threshold shift is the vacuum step of a blank, which is the same stack with a layer of HfO₂, less this stack's. In trials with Tc alone, no chain of bonds joined the silica to the hafnia in 8 of 11 cells. The shift of such a cell is that of two separate faces with the oxide between them, and not of a bonded gate stack.", "check_against_measurements": "This method missed its check: for six elements, differences between mean shifts were 0.32 V off, where 0.25 was allowed and predicting no change gives 0.44. That supports a large change's direction, and not its size. The other quantities are unchecked. No measured shift was compared for B. No measured shift was compared for Tc.", "limits": "There is no silicon channel, gate metal or fixed charge, and the layer was put at the interface by hand. The potentials have no explicit long-range electrostatics. PET-MAD's energies favour large dipoles more than r²SCAN's do, so it probably exaggerates differences between layers. The slab's free faces can set its gap. The melt's height is fixed by an assumed volume for each oxide, which the added thickness mostly repeats.", "note": "This is one small glass. Its step scatters from glass to glass by 0.6 to 1.2 V, depending on the layer, so only the mean of many is a prediction. A state's shares are as the DFT code divides it among the atoms, and another division would give other shares.", "zero_of_the_shifts": "The blank only adds HfO₂ to HfO₂, which should shift nothing, yet its vacuum step lies 0.26 ± 0.05 V from that of the stack with no layer, for an unknown cause. So the zero of these shifts is unsure by about that much, and those from the blank were mostly more negative than the measured ones.", "r2SCAN": {"vacuum_step_hafnia_less_silica_eV": -1.137, "slab_gap_eV": 0.841, "highest_filled_state_shares": {"O": 0.94, "Si": 0.0, "Hf": 0.03, "B": 0.03, "Tc": 0.0}, "lowest_empty_state_shares": {"O": 0.46, "Si": 0.0, "Hf": 0.03, "B": 0.01, "Tc": 0.5}, "threshold_shift_V": 0.139, "largest_force_left_eV_per_angstrom": 0.523, "dopants": {"B": {"effective_coordination_number": 2.7, "oxygen_bond_angstrom": 1.361, "share_of_its_oxygens_on_Si": 0.0, "share_of_its_oxygens_on_Hf": 0.83}, "Tc": {"effective_coordination_number": 4.1, "oxygen_bond_angstrom": 1.732, "share_of_its_oxygens_on_Si": 0.08, "share_of_its_oxygens_on_Hf": 0.38}}, "Si_O_Si_bridges": 47, "oxygens_on_one_Si": 2, "O_O_bonds": 0}, "structure_from_the_learned_potentials": {"cell_angstrom": [10.5, 10.5, 32.0], "elements": "O O Si Si Si Si O Si O O O Si O O O O O O O O Si Si Si Si O O O O O O O Si O O O O O O Si O Si O O O Si Si Si Si O O Si Si Si O O O Si O O O O O O Si Si Si O O O O O O Hf O O O Hf O Hf O O Hf Hf O Hf O O O O Hf O Hf Hf O O O O O O O O O O O O O O O O Hf O O Hf Hf O Hf O O O O Hf Hf Hf O Hf Hf Hf Hf O O O O O O Hf O O O O Hf Hf O O Hf O B Tc O O O O O Tc O O O O O O Tc O O O O O O O Tc Tc O B O O Tc O O", "tags": "01000011111001110101001001000010001001101101101111101111101100010011000011211122222122212221112211222121211111121222211212121221121122211211212111111111111111111111111111111111", "positions_angstrom": [[1.488, 1.186, 7.211], [3.645, 1.476, 10.126], [5.208, 3.607, 6.555], [2.001, 6.512, 8.776], [0.108, 1.765, 7.905], [2.524, 10.424, 6.985], [0.306, 3.759, 11.345], [8.067, 1.07, 12.191], [3.52, 3.242, 12.02], [4.023, 0.544, 12.538], [6.942, 2.234, 12.248], [10.142, 4.735, 8.205], [2.964, 9.984, 8.504], [9.729, 8.806, 10.55], [4.782, 9.628, 10.474], [8.092, 0.373, 13.656], [0.076, 7.246, 5.411], [8.839, 8.207, 12.894], [6.92, 10.474, 6.423], [6.017, 9.178, 12.827], [5.449, 0.636, 6.757], [6.545, 5.991, 6.696], [4.136, 4.719, 11.795], [3.738, 6.014, 6.42], [5.057, 3.62, 8.171], [6.64, 3.833, 10.188], [7.717, 6.801, 5.94], [5.443, 2.107, 6.078], [2.614, 6.814, 5.587], [1.752, 9.341, 6.053], [2.288, 7.158, 10.22], [5.653, 4.68, 9.234], [9.348, 0.839, 7.396], [1.266, 7.563, 7.779], [7.27, 7.986, 10.901], [9.539, 5.99, 7.384], [3.376, 6.123, 8.005], [3.538, 8.391, 12.345], [9.55, 4.75, 11.045], [9.103, 8.836, 6.526], [4.601, 9.574, 12.094], [0.232, 1.751, 9.527], [10.342, 3.314, 7.425], [9.542, 1.608, 11.902], [6.861, 3.784, 11.786], [9.23, 7.217, 6.34], [3.225, 1.695, 11.679], [7.222, 8.093, 12.548], [4.463, 5.154, 10.251], [9.17, 4.497, 9.486], [0.326, 2.146, 11.106], [4.172, 0.146, 9.382], [2.483, 7.284, 11.834], [8.309, 4.451, 12.05], [9.906, 6.285, 11.277], [1.04, 7.819, 12.405], [10.029, 7.798, 11.816], [7.96, 9.428, 8.62], [1.626, 1.485, 11.787], [7.725, 0.033, 11.004], [6.523, 4.466, 6.129], [3.907, 4.44, 5.992], [3.986, 0.092, 6.237], [8.171, 9.195, 10.194], [1.427, 7.761, 6.163], [8.323, 10.082, 7.194], [5.626, 4.588, 12.491], [3.1, 5.845, 12.353], [5.176, 6.732, 6.229], [1.083, 5.178, 8.816], [6.45, 5.825, 8.347], [5.37, 0.556, 8.376], [7.634, 1.683, 22.409], [4.33, 3.013, 21.36], [7.515, 4.201, 24.767], [6.126, 2.789, 19.296], [3.774, 1.32, 22.348], [4.14, 9.837, 15.771], [7.516, 7.982, 26.146], [0.521, 6.735, 24.564], [4.016, 4.207, 24.776], [5.766, 5.318, 25.05], [4.014, 7.985, 26.151], [3.957, 5.495, 20.876], [5.766, 0.074, 25.058], [0.516, 4.206, 24.776], [9.265, 1.436, 26.538], [7.164, 1.014, 20.581], [2.265, 1.441, 26.546], [4.015, 2.737, 26.17], [5.766, 1.438, 26.536], [0.672, 6.726, 22.447], [7.29, 7.124, 22.514], [8.948, 9.378, 19.68], [2.266, 9.133, 26.582], [2.266, 3.886, 26.589], [6.197, 8.266, 19.361], [3.054, 8.506, 19.25], [9.262, 3.881, 26.588], [0.518, 9.46, 24.766], [4.008, 1.488, 24.583], [2.002, 1.625, 20.792], [2.264, 6.691, 26.529], [5.694, 0.436, 18.933], [7.514, 1.483, 24.581], [5.777, 0.677, 22.794], [9.266, 1.768, 15.916], [5.824, 5.702, 22.89], [9.407, 8.067, 22.891], [5.744, 4.326, 20.494], [9.23, 0.296, 22.855], [4.004, 6.736, 24.565], [5.843, 9.742, 20.603], [0.518, 7.983, 26.15], [5.768, 9.129, 26.578], [2.266, 0.079, 25.063], [7.516, 9.456, 24.759], [0.208, 1.808, 18.572], [1.949, 3.798, 19.267], [4.014, 9.46, 24.766], [2.104, 10.31, 19.657], [0.516, 2.736, 26.17], [2.492, 4.046, 21.339], [9.267, 6.686, 26.518], [0.694, 1.443, 22.434], [9.266, 5.317, 25.05], [2.265, 5.323, 25.054], [3.955, 6.849, 22.407], [0.4, 10.293, 21.111], [5.769, 3.883, 26.588], [0.593, 3.854, 16.824], [2.36, 5.453, 22.965], [5.764, 6.689, 26.516], [0.517, 1.488, 24.583], [7.516, 2.734, 26.166], [0.59, 5.03, 21.259], [2.159, 2.824, 22.89], [9.264, 9.126, 26.576], [9.161, 5.57, 22.943], [9.104, 4.504, 21.255], [9.267, 0.073, 25.059], [0.576, 9.272, 18.607], [7.514, 6.73, 24.562], [7.364, 6.922, 18.737], [3.906, 10.363, 20.902], [9.879, 8.679, 18.708], [6.098, 6.318, 15.157], [2.261, 7.855, 22.148], [6.228, 4.666, 15.304], [2.218, 0.19, 23.045], [7.239, 3.568, 21.707], [10.404, 7.776, 20.781], [9.481, 9.191, 21.41], [5.473, 8.12, 22.069], [7.828, 6.213, 20.763], [7.619, 9.1, 21.7], [6.832, 6.847, 13.543], [6.848, 7.004, 16.564], [8.028, 9.853, 16.356], [0.448, 3.474, 18.44], [6.288, 5.322, 18.889], [2.697, 0.611, 17.955], [2.087, 7.856, 16.564], [9.518, 4.237, 19.184], [6.553, 1.59, 15.787], [9.567, 2.658, 21.971], [4.486, 6.718, 15.118], [2.528, 7.238, 18.068], [2.939, 0.468, 16.144], [1.494, 0.017, 15.404], [6.307, 1.483, 19.485], [1.263, 6.279, 18.68], [3.39, 1.962, 15.513], [7.982, 0.78, 15.469], [9.25, 7.604, 18.207], [3.84, 6.213, 17.796]]}, "structure_after_r2SCAN": {"cell_angstrom": [10.5, 10.5, 32.0], "elements": "O O Si Si Si Si O Si O O O Si O O O O O O O O Si Si Si Si O O O O O O O Si O O O O O O Si O Si O O O Si Si Si Si O O Si Si Si O O O Si O O O O O O Si Si Si O O O O O O Hf O O O Hf O Hf O O Hf Hf O Hf O O O O Hf O Hf Hf O O O O O O O O O O O O O O O O Hf O O Hf Hf O Hf O O O O Hf Hf Hf O Hf Hf Hf Hf O O O O O O Hf O O O O Hf Hf O O Hf O B Tc O O O O O Tc O O O O O O Tc O O O O O O O Tc Tc O B O O Tc O O", "tags": "01000011111001110101001001000010001001101101101111101111101100010011000011211122222122212221112211222121211111121222211212121221121122211211212111111111111111111111111111111111", "positions_angstrom": [[1.488, 1.186, 7.211], [3.638, 1.482, 10.108], [5.208, 3.607, 6.555], [2.001, 6.512, 8.776], [0.108, 1.765, 7.905], [2.524, 10.424, 6.985], [0.304, 3.763, 11.333], [8.074, 1.064, 12.186], [3.503, 3.247, 11.987], [4.023, 0.558, 12.511], [6.936, 2.217, 12.234], [10.142, 4.735, 8.205], [2.964, 9.984, 8.504], [9.743, 8.809, 10.552], [4.774, 9.629, 10.472], [8.086, 0.379, 13.662], [0.076, 7.246, 5.411], [8.803, 8.195, 12.87], [6.92, 10.474, 6.423], [6.024, 9.181, 12.789], [5.449, 0.636, 6.757], [6.545, 5.991, 6.696], [4.115, 4.72, 11.779], [3.738, 6.014, 6.42], [5.057, 3.62, 8.171], [6.634, 3.816, 10.176], [7.717, 6.801, 5.94], [5.443, 2.107, 6.078], [2.614, 6.814, 5.587], [1.752, 9.341, 6.053], [2.277, 7.164, 10.217], [5.653, 4.68, 9.234], [9.348, 0.839, 7.396], [1.266, 7.563, 7.779], [7.27, 7.992, 10.831], [9.539, 5.99, 7.384], [3.376, 6.123, 8.005], [3.528, 8.397, 12.331], [9.547, 4.752, 11.041], [9.103, 8.836, 6.526], [4.593, 9.579, 12.094], [0.232, 1.751, 9.524], [10.342, 3.314, 7.425], [9.537, 1.617, 11.888], [6.864, 3.759, 11.766], [9.23, 7.217, 6.34], [3.218, 1.699, 11.658], [7.204, 8.09, 12.469], [4.474, 5.165, 10.25], [9.163, 4.505, 9.481], [0.326, 2.151, 11.102], [4.172, 0.146, 9.382], [2.472, 7.29, 11.832], [8.3, 4.439, 12.036], [9.894, 6.288, 11.269], [1.03, 7.808, 12.41], [10.021, 7.796, 11.82], [7.96, 9.428, 8.62], [1.622, 1.481, 11.778], [7.739, 0.03, 10.999], [6.523, 4.466, 6.129], [3.907, 4.44, 5.992], [3.986, 0.092, 6.237], [8.19, 9.201, 10.183], [1.427, 7.761, 6.163], [8.323, 10.082, 7.194], [5.615, 4.556, 12.479], [3.089, 5.849, 12.328], [5.176, 6.732, 6.229], [1.083, 5.178, 8.816], [6.45, 5.825, 8.347], [5.37, 0.556, 8.376], [7.502, 1.319, 21.84], [4.168, 2.583, 20.769], [7.384, 3.779, 24.202], [5.964, 2.343, 18.698], [3.646, 0.946, 21.832], [4.029, 9.752, 15.105], [7.385, 7.56, 25.581], [0.39, 6.313, 24.0], [3.885, 3.785, 24.212], [5.636, 4.896, 24.486], [3.883, 7.563, 25.587], [3.81, 5.067, 20.309], [5.635, -0.348, 24.494], [0.385, 3.784, 24.212], [9.135, 1.014, 25.974], [7.014, 0.618, 20.043], [2.134, 1.019, 25.981], [3.885, 2.315, 25.605], [5.635, 1.016, 25.972], [0.553, 6.325, 21.898], [7.168, 6.715, 21.976], [8.845, 9.096, 19.174], [2.135, 8.711, 26.018], [2.135, 3.464, 26.025], [6.072, 7.847, 18.925], [2.863, 8.117, 18.766], [9.131, 3.459, 26.023], [0.388, 9.038, 24.202], [3.877, 1.066, 24.018], [1.787, 1.308, 20.188], [2.133, 6.269, 25.965], [5.55, -0.028, 18.409], [7.383, 1.061, 24.016], [5.645, 0.257, 22.231], [8.648, 2.249, 15.805], [5.703, 5.282, 22.314], [9.299, 7.691, 22.378], [5.577, 3.875, 19.888], [9.093, -0.111, 22.263], [3.873, 6.314, 24.001], [5.686, 9.356, 20.13], [0.387, 7.561, 25.586], [5.637, 8.707, 26.013], [2.135, -0.343, 24.499], [7.385, 9.034, 24.195], [0.156, 1.578, 17.696], [1.822, 3.515, 18.642], [3.883, 9.038, 24.202], [1.986, 9.976, 19.131], [0.385, 2.314, 25.606], [2.337, 3.627, 20.736], [9.136, 6.264, 25.954], [0.553, 1.046, 21.871], [9.135, 4.895, 24.486], [2.134, 4.901, 24.49], [3.825, 6.412, 21.847], [0.338, 9.834, 20.609], [5.638, 3.461, 26.024], [0.493, 3.811, 16.174], [2.221, 5.03, 22.395], [5.633, 6.267, 25.952], [0.387, 1.066, 24.019], [7.385, 2.312, 25.602], [0.458, 4.659, 20.677], [2.025, 2.42, 22.321], [9.134, 8.704, 26.011], [9.041, 5.147, 22.384], [8.989, 4.11, 20.676], [9.136, -0.349, 24.495], [0.418, 9.029, 18.044], [7.383, 6.308, 23.998], [7.278, 6.56, 18.287], [3.746, 10.006, 20.371], [9.722, 8.444, 18.116], [6.19, 5.801, 14.762], [2.14, 7.448, 21.637], [6.841, 4.268, 14.858], [2.086, -0.191, 22.477], [7.098, 3.176, 21.09], [10.259, 7.391, 20.232], [9.353, 8.791, 20.88], [5.336, 7.718, 21.58], [7.803, 5.875, 20.237], [7.498, 8.679, 21.167], [6.745, 6.757, 13.283], [6.703, 6.666, 16.157], [8.049, 10.133, 16.456], [0.348, 3.25, 17.739], [6.237, 4.929, 18.371], [2.635, 0.253, 17.441], [2.204, 7.61, 16.004], [9.415, 3.892, 18.602], [6.094, 1.337, 15.548], [9.418, 2.269, 21.429], [4.526, 5.715, 14.827], [2.432, 6.891, 17.511], [2.789, 0.276, 15.627], [1.336, -0.192, 14.919], [6.152, 1.043, 18.923], [1.057, 6.003, 17.962], [3.114, 1.856, 15.136], [7.705, 0.906, 15.405], [9.083, 7.381, 17.622], [3.715, 5.809, 17.387]]}, "run_times": ["melt and quench of 2 cells with the learned potential PET-MAD, 64 runs (176 atoms): 3,810 to 7,221 s each on 4 vCPUs (AMD EPYC).", "r²SCAN relaxation, 127 runs (176 atoms): 197 to 989 s each on 16 vCPUs (AMD EPYC, Intel Xeon).", "HSE06 single point, 3 runs (176 atoms): 1,290 to 1,454 s each on 16 vCPUs (AMD EPYC, Intel Xeon)."]}